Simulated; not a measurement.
{"formula": "AuC3NH5Cl", "space_group": "P2_1/m", "property": "band gap", "method": {"name": "HSE06, without phonons or spin–orbit coupling, but for the values that name the coupling", "program": "dft", "known_error": "In our tests on crystals of molecules or rare-gas atoms, HSE06's gap was 2 to 4.6 eV narrower than our G₀W₀'s and 3.8 narrower than one measured band gap, though 0.3 above one edge of absorption."}, "notes": ["HSE06's band edges were sought on its k-mesh, at points where the ground state's bands lie at or near their edges, and where its own levels pointed to a narrower gap. So a place that symmetry doesn't fix is usually taken from those bands, and is only rough.", "The change that spin–orbit coupling makes to the gap is from HSE06 made self-consistent with it.", "Coordinates of k are in the reciprocal axes of the conventional cell.", "The remaining notes are on the crystal's structure and ground state.", "A measured crystal that otherwise matches it is reported with a distortion to a lower symmetry, which the calculated one lacks."], "values": {"band_gap_eV": 4.37, "gap_type": "indirect", "valence_top_at": "zone-boundary point k = (0.5, 0, −0.5)", "conduction_bottom_at": "Γ", "least_direct_gap_eV": 4.57, "least_direct_gap_at": "near k = (0.2, 0, 0.25)", "band_gap_with_spin_orbit_eV": 4.2, "least_direct_gap_with_spin_orbit_eV": 4.38}, "structure": {"cell": {"a": 4.286, "b": 6.142, "c": 9.934, "beta": 96.21}, "sites": [["N", "2e", 0.0395, 0.25, 0.1948], ["H", "2e", 0.0057, 0.25, 0.5311], ["H", "4f", 0.2597, 0.6053, 0.6881], ["H", "4f", 0.2767, 0.1054, 0.4426], ["Au", "2e", 0.3775, 0.25, 0.9381], ["C", "2e", 0.1288, 0.25, 0.4406], ["C", "2e", 0.166, 0.25, 0.0978], ["C", "2e", 0.8902, 0.25, 0.3156], ["Cl", "2e", 0.6204, 0.25, 0.7446]], "relaxed_in": "r²SCAN+rVV10", "starting_structure": "a measured one from the Crystallography Open Database"}, "ground_state": {"method": "r²SCAN+rVV10", "program": "dft", "energy_above_hull_meV_per_atom": 301, "band_gap_eV": 3.63, "band_gap_with_spin_orbit_eV": 3.46, "magnetic_order": "none"}, "notes_on_the_results": {"notes": ["The remaining notes are on the crystal's structure and ground state.", "Its volume ends 8% smaller than in the measured structure from which it began. The calculation leaves out thermal and zero-point expansion.", "The crystal's relaxation began in space group P2_1 with 22 atoms in the primitive cell, and ended within 0.03 Å of the higher symmetry of space group P2_1/m."]}, "run_times": {"this_property": ["HSE06 single point with band energies, 2 runs (22 atoms): 14 s (16 k-points, bands at 1 k-point) and 18 s (24 k-points, bands at 6 k-points) on 16 vCPUs (AMD EPYC).", "HSE06+SOC single point with band energies (22 atoms, 16 k-points, bands at 1 k-point): 61 s on 16 vCPUs (AMD EPYC).", "Together these used 25 vCPU-minutes."]}}